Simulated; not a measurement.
{"formula": "Sr3RhZn2", "space_group": "Pnma", "property": "plasma frequency and Fermi velocity", "method": {"name": "r²SCAN", "program": "The DFT code and BoltzTraP2 26.3.1", "known_error": "In our tests on 28 metals, its plasma frequencies missed the measured ones by 13% in the median and were mostly too high, most of all in the magnets Fe and FeSn, at 1.7 and 2.6 times the measured."}, "notes": ["BoltzTraP2 interpolated the bands from 951 irreducible k-points. The sums over the Fermi surface are at 300 K, without spin–orbit coupling. The plasma frequency is Drude's, unscreened. All electrons are taken to have one mean free path λ, which isn't calculated. Correlations that make electrons heavier are left out."], "structure": {"cell": {"a": 12.685, "b": 4.385, "c": 13.005}, "sites": [["Sr", "4c", 0.0605, 0.25, 0.1269], ["Sr", "4c", 0.2161, 0.25, 0.7945], ["Sr", "4c", 0.3879, 0.25, 0.0504], ["Rh", "4c", 0.126, 0.25, 0.3673], ["Zn", "4c", 0.29, 0.25, 0.4799], ["Zn", "4c", 0.4631, 0.25, 0.817]], "relaxed_in": "r²SCAN", "starting_structure": "a calculated one from the Alexandria database"}, "values": {"plasma_frequency_eV": 2.02, "rms_fermi_velocity_1e5_m_per_s": 2.84, "resistivity_times_mean_free_path_1e-16_ohm_m2": 37.1, "lowest_plasma_frequency_eV": 1.46, "highest_plasma_frequency_eV": 2.76, "resistivity_times_mean_free_path_along_best_axis_1e-16_ohm_m2": 22.3, "resistivity_times_mean_free_path_along_worst_axis_1e-16_ohm_m2": 60.9}, "ground_state": {"method": "r²SCAN", "program": "dft", "energy_above_hull_meV_per_atom": 3, "magnetic_order": "none"}, "notes_on_the_results": {"notes": ["The plasma frequency is 2.76 eV along b, 1.59 along c and 1.46 along a, with a root mean square of 2.02. On their own k-mesh, these sums have 0.59 states per eV and atom at the Fermi level.", "The resistivity times λ is 22.3 × 10⁻¹⁶ Ω m² along b, 50.8 along c and 60.9 along a, with a harmonic mean of 37.1."]}, "run_times": {"this_property": ["r²SCAN single point with band energies, 10 runs (24 atoms, 81 k-points): from 20 s (bands at 28 k-points) to 1.7 min (bands at 320 k-points) on 16 vCPUs (AMD EPYC), summing to 13 min.", "BoltzTraP2, band interpolation and Boltzmann transport, 5 runs (24 atoms): from 2 s (12 bands, 28 irreducible k-points) to 7 s (14 bands, 951 irreducible k-points) on 4 vCPUs (AMD EPYC), summing to 18 s.", "Together these used 3.4 vCPU-hours."]}}